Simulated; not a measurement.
{"formula": "Ce2VO2Se2", "space_group": "C2/m", "property": "Bader charges", "method": {"name": "r²SCAN, with Bader's analysis of the density", "program": "our DFT code", "known_error": "In our tests on over 100 crystals, our DFT code's and VASP's mean charges of an element differed by 0.01 e in the median, and by about 0.3 e at most, in perchlorates, where our DFT code's match a calculation with all the electrons."}, "notes": ["A Bader charge is not an oxidation state: in a salt it's usually smaller, and in an alloy it also counts how the atoms share the space.", "Our own script averages the atoms' charges, and gives any maximum of the density on a bond between two like atoms of a non-metal or metalloid to those atoms.", "The remaining notes are on the crystal's structure and ground state.", "r²SCAN leaves the 4f electron of trivalent Ce at the Fermi level, which can make an insulator a metal. A partly filled 4f shell has several states in r²SCAN, and a calculation can end in one that is up to 0.1 eV per atom above the lowest.", "Beside the open 4f shell of trivalent Ce, Eu or Yb, the gap in r²SCAN usually opens at the 4f levels, and was 4 to 8 times too narrow in our tests on five oxides.", "r²SCAN can choose the wrong magnetic order, or give one to a crystal that really has none."], "caution": "The crystal's structure or ground state is in some doubt; see the notes after the results.", "values": {"mean_charges_e": {"Ce": 1.96, "V": 1.36, "O": -1.34, "Se": -1.3}, "mean_basin_volumes_Å3": {"Ce": 19.4, "V": 11.3, "O": 12.5, "Se": 30.7}}, "structure": {"cell": {"a": 11.713, "b": 3.92, "c": 7.03, "beta": 122.33}, "sites": [["Ce", "4i", 0.1954, 0, 0.7421], ["V", "2a", 0, 0, 0], ["O", "4i", 0.1988, 0, 0.0822], ["Se", "4i", 0.4438, 0, 0.6942]], "relaxed_in": "r²SCAN", "starting_structure": "a calculated one from the Alexandria database"}, "ground_state": {"method": "r²SCAN", "program": "our DFT code", "energy_above_hull_meV_per_atom": 0, "magnetic_order": "ferromagnetic", "kind_of_order_is_decided_in_this_method": false}, "notes_on_the_results": {"notes": ["The remaining notes are on the crystal's structure and ground state.", "The magnetic order is undecided, since the lowest states are too close to rank with confidence.", "The gap depends on the order: in r²SCAN and on the same k-points, another state, with opposed spins and no net moment, has a gap that is 0.17 eV wider."]}, "run_times": {"this_property": ["Our DFT code, r²SCAN single point with Bader charges (7 atoms, 288 k-points, spin-polarised): 12 min on 4 vCPUs (Intel Xeon)."]}}